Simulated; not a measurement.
{"formula": "C15H16O5", "space_group": "P-1", "property": "spin–orbit splittings at the band edges", "method": {"name": "r²SCAN with spin–orbit coupling", "program": "dft", "known_error": "In our tests on 11 semiconductors with no atom heavier than tellurium, r²SCAN's split-off energies were typically 5% under the measured ones (in Carrier and Wei, arXiv:cond-mat/0403409), while its gaps are usually too narrow, and its spin splittings have had only one test against measurement (Sakano et al., arXiv:1205.3005)."}, "notes": ["The bands, and so the gap, were made self-consistent with spin–orbit coupling, with no atom moved.", "The crystal has an inversion, which with time reversal keeps every level twofold, so no band's spins are split.", "Coordinates of k are in the reciprocal axes of the conventional cell.", "The remaining notes are on the crystal's structure and ground state.", "In a crystal of molecules, the gap in r²SCAN+rVV10 was typically 35 to 45% narrower than by G₀W₀ in our tests."], "values": {"r²SCAN_gap_without_the_coupling_eV": 2.73, "r²SCAN_gap_with_the_coupling_eV": 2.73, "valence_top_at": "near k = (0.17, 0.42, −0.17)", "conduction_bottom_at": "zone-boundary point k = (0.5, −0.5, 0.5)", "valence_spin_splitting_meV": 0, "valence_spin_splitting_coefficient_α_eV_Å": 0, "conduction_spin_splitting_meV": 0, "conduction_spin_splitting_coefficient_α_eV_Å": 0}, "structure": {"cell": {"a": 7.13, "b": 8.935, "c": 10.482, "alpha": 95.27, "beta": 89.62, "gamma": 107.54}, "sites": [["C", "2i", 0.0045, 0.1792, 0.2097], ["C", "2i", 0.0069, 0.6967, 0.426], ["C", "2i", 0.0261, 0.2387, 0.8682], ["C", "2i", 0.0329, 0.336, 0.1779], ["C", "2i", 0.0578, 0.1421, 0.7476], ["C", "2i", 0.1306, 0.9846, 0.2955], ["C", "2i", 0.1406, 0.2401, 0.6367], ["C", "2i", 0.1583, 0.1341, 0.2703], ["C", "2i", 0.1795, 0.9302, 0.8099], ["C", "2i", 0.1835, 0.8349, 0.4746], ["C", "2i", 0.2784, 0.9298, 0.3639], ["C", "2i", 0.307, 0.7406, 0.8931], ["C", "2i", 0.3388, 0.8898, 0.8611], ["C", "2i", 0.4529, 0.6786, 0.9519], ["C", "2i", 0.4691, 0.3954, 0.6128], ["H", "2i", 0.0314, 0.8411, 0.0582], ["H", "2i", 0.0651, 0.3693, 0.495], ["H", "2i", 0.0529, 0.6149, 0.3576], ["H", "2i", 0.0785, 0.6976, 0.1495], ["H", "2i", 0.1638, 0.3253, 0.9024], ["H", "2i", 0.1341, 0.9114, 0.5457], ["H", "2i", 0.1919, 0.1657, 0.565], ["H", "2i", 0.2945, 0.2246, 0.2994], ["H", "2i", 0.2906, 0.792, 0.5214], ["H", "2i", 0.3379, 0.8537, 0.2975], ["H", "2i", 0.4017, 0.0319, 0.3978], ["H", "2i", 0.3953, 0.6279, 0.0406], ["H", "2i", 0.4099, 0.5112, 0.3382], ["H", "2i", 0.4823, 0.976, 0.8753], ["H", "2i", 0.4086, 0.2284, 0.028], ["H", "2i", 0.4808, 0.5847, 0.8874], ["O", "2i", 0.1295, 0.632, 0.8742], ["O", "2i", 0.1835, 0.4471, 0.1908], ["O", "2i", 0.2183, 0.0773, 0.7788], ["O", "2i", 0.3103, 0.3672, 0.6858], ["O", "2i", 0.4785, 0.3266, 0.5093]], "relaxed_in": "r²SCAN+rVV10", "starting_structure": "a measured one from the Crystallography Open Database"}, "ground_state": {"method": "r²SCAN+rVV10", "program": "dft", "energy_above_hull_meV_per_atom": 198, "magnetic_order": "none"}, "notes_on_the_results": {"notes": ["Without the coupling, neither edge is a threefold level that lies clear of the other bands, so no split-off energy is given.", "The remaining notes are on the crystal's structure and ground state.", "Its volume ends 8% smaller than in the measured structure from which it began. The calculation leaves out thermal and zero-point expansion."]}, "run_times": {"this_property": ["r²SCAN single point, 2 runs (72 atoms): 7 s (18 k-points) and 16 s (72 k-points) on 16 vCPUs (AMD EPYC).", "r²SCAN single point with band energies, 3 runs (72 atoms, 18 k-points): from 15 s (bands at 60 k-points) to 21 s (bands at 94 k-points) on 16 vCPUs, summing to 51 s.", "r²SCAN+SOC single point with band energies (72 atoms, 18 k-points, with a search for the band edges over many further k-points): 27 s on 16 vCPUs (AMD EPYC).", "Together these used 27 vCPU-minutes."]}}